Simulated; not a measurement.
{"formula": "RbLiTb2S4", "space_group": "Cmcm", "property": "Bader charges", "method": {"name": "r²SCAN, with Bader's analysis of the density", "program": "our DFT code", "known_error": "In our tests on ten compounds of lanthanides with 4f in the core, our DFT code's charge on the lanthanide was 0.03 to 0.08 e higher than VASP's, and no other element's differed by more."}, "notes": ["Sites are numbered by element in the order of the structure's list, and are given only where an element's atoms differ by 0.05 e or more.", "A Bader charge is not an oxidation state: in a salt it's usually smaller, and in an alloy it also counts how the atoms share the space.", "Our own script averages the atoms' charges, and gives any maximum of the density on a bond between two like atoms of a non-metal or metalloid to those atoms.", "The remaining notes are on the crystal's structure and ground state.", "Tb is calculated as trivalent, with its 4f electrons held in the core, so their moment and levels are left out. Its PAW file is pslibrary's, regenerated with an added f projector that was set by agreement with VASP.", "The gap in r²SCAN is usually too narrow, but the 4f levels that are left out, above all Pr's and Tb's, can really lie inside a wide gap, and make the real one narrower still."], "values": {"mean_charges_e": {"Rb": 0.82, "Li": 0.87, "Tb": 1.97, "S": -1.4}, "charges_of_unlike_sites_e": {"S1": -1.4, "S2": -1.46, "S3": -1.38}, "mean_basin_volumes_Å3": {"Rb": 26.3, "Li": 3.2, "Tb": 16.5, "S": 32.6}}, "structure": {"cell": {"a": 4.052, "b": 13.608, "c": 14.01}, "sites": [["Rb", "4c", 0, 0.1065, 0.25], ["Li", "4c", 0, 0.8295, 0.25], ["Tb", "8f", 0, 0.3659, 0.0606], ["S", "4a", 0, 0, 0], ["S", "4c", 0, 0.4185, 0.25], ["S", "8f", 0, 0.2604, 0.6059]], "relaxed_in": "r²SCAN", "starting_structure": "a calculated one from the Alexandria database"}, "ground_state": {"method": "r²SCAN", "program": "our DFT code", "energy_above_hull_meV_per_atom": 2, "magnetic_order_without_4f_moments": "none"}, "run_times": {"this_property": ["Our DFT code, r²SCAN single point with Bader charges (16 atoms, 96 k-points): 46 s on 4 vCPUs (Intel Xeon)."]}}